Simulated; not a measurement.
{"formula": "PbTiSbO6", "space_group": "P-31c", "property": "relaxed structure and formation energy", "method": {"name": "r²SCAN", "program": "dft", "known_error": "On oxides and halides in our tests, it missed measured formation enthalpies by 0.07 eV per atom and volumes by 1% on average. Its competing phases and elements may have used any of our builds. Put on one zero, their energies agreed within 0.13 meV per atom in nine of ten, but about one magnetic run in fifty ended in another state."}, "notes": ["A learned potential took the relaxation's first steps, and DFT finished it. No distortion of lower symmetry was looked for, except any that an order of spins or orbitals brings, so the crystal may be unstable against one.", "The values with spin–orbit coupling rest on a further run, with no atom moved. All the others leave it out. In our tests on four compounds of Pb, formation energies lay 0.12 eV per atom below measured enthalpies on average without the coupling, and 0.03 below with it.", "The hull is built from a list of measured and predicted phases of these elements, in the same method. Most of those were relaxed by a learned potential and then loosely by DFT, which in a few left the potential's cell as it was.", "In our tests the cohesive energies of 22 transition metals missed by 0.4 eV per atom on average, and a compound carries its elements' errors in proportion.", "Without spin–orbit coupling, which lowers free atoms of Tl, Pb, Bi and Po, the cohesive energy is too high.", "The states at the Fermi level are averaged over about 0.1 eV.", "Our list of phases has no other structure of this formula, so none was compared."], "structure": {"cell": {"a": 5.252, "c": 9.778}, "sites": [["Pb", "2b", 0, 0, 0], ["Ti", "2c", "1/3", "2/3", 0.25], ["Sb", "2d", "2/3", "1/3", 0.25], ["O", "12i", 0.0023, 0.3715, 0.1411]], "relaxed_in": "r²SCAN", "before_relaxation": {"source": "a calculated one from the Alexandria database", "space_group": "P-31c", "cell": {"a": 5.319, "c": 9.936}, "sites": [["Pb", "2b", 0, 0, 0], ["Ti", "2c", "1/3", "2/3", 0.25], ["Sb", "2d", "2/3", "1/3", 0.25], ["O", "12i", 0.0035, 0.3735, 0.1417]]}}, "values": {"formation_energy_eV_per_atom": -1.969, "energy_above_hull_meV_per_atom": 78, "cohesive_energy_eV_per_atom": 4.98, "band_gap_eV": 0.0, "states_at_fermi_level_per_eV_per_atom": 0.3, "unenhanced_sommerfeld_coefficient_mJ_per_K2_per_mol_of_atoms": 0.7, "density_g_per_cm3": 6.72, "volume_Å3_per_atom": 12.98, "magnetic_order": "none", "formation_energy_with_spin_orbit_eV_per_atom": -1.928, "band_gap_with_spin_orbit_eV": 0.0, "states_at_fermi_level_with_spin_orbit_per_eV_per_atom": 0.3, "dimensions_of_bonding": 3, "is_polar": false, "nearest_neighbours_Å": {"Ti–O": 1.97, "Sb–O": 1.98, "Pb–O": 2.38}, "neighbours": {"Pb": "6 O at 2.38 Å [PbO₆ octahedron]", "Ti": "6 O at 1.97 Å [TiO₆ octahedron, angles 80 to 94°]", "Sb": "6 O at 1.98 Å [SbO₆ octahedron, angles 79 to 94°]", "O": "1 Ti at 1.97 Å, 1 Sb at 1.98 Å (Ti–O–Sb 100°) and 1 Pb at 2.38 Å"}, "shortest_distances_of_other_pairs_Å": {"Ti–Sb": 3.03, "Pb–Ti": 3.89, "Pb–Sb": 3.89}, "lowest_mixture_of_other_formulas": [{"formula": "Pb4Ti2Sb2O13", "space_group": "Imm2", "share_of_atoms": 0.389, "formation_energy_eV_per_atom": -2.029, "structure_is_from": "the Materials Project"}, {"formula": "PbSb2O6", "space_group": "P-31m", "share_of_atoms": 0.333, "formation_energy_eV_per_atom": -1.552, "structure_is_from": "the Materials Project"}, {"formula": "TiO2", "space_group": "I4_1/amd", "share_of_atoms": 0.222, "formation_energy_eV_per_atom": -3.326, "structure_is_from": "the Materials Project"}, {"formula": "O2", "space_group": "C2/m", "share_of_atoms": 0.056, "formation_energy_eV_per_atom": -0.028, "structure_is_from": "the Materials Project"}], "energy_above_that_mixture_meV_per_atom": 78}, "notes_on_the_results": {"notes": ["Through its 6 O, Pb shares corners with 6 Ti and 6 Sb. Through its 6 O, Ti shares edges with 3 Sb, and corners with 6 Pb. Through its 6 O, Sb shares edges with 3 Ti, and corners with 6 Pb.", "The formation energy is relative to fcc Pb, ω-Ti (lower in r²SCAN than its usual form), rhombohedral Sb and O₂ molecules.", "The TiO₂ in the mixture lies 14 meV per atom below its usual form, which is in space group P4_2/mnm (COD 9001681).", "No lower state came from starting with parallel or opposed spins.", "It has no gap, as the valence and conduction bands overlap, by at least 0.24 eV.", "With spin–orbit coupling it has no gap, as the valence and conduction bands overlap by at least 0.24 eV. Without it there is none, as they overlap by at least 0.24 eV. The two overlaps come from different k-points, so a change in them needn't all be the coupling's."]}, "run_times": {"relaxation_and_ground_state": ["The learned potential PET-MAD, first guess at the structure, which DFT may not use (18 atoms): 14 s on 4 vCPUs (AMD EPYC).", "r²SCAN single point, 6 runs (18 atoms): from 15 s (192 k-points, light settings) to 54 s (150 k-points, light settings) on 4 vCPUs (Intel Xeon), summing to 2.6 min.", "r²SCAN single point, 5 runs: from 9 s (18 atoms, 150 k-points, spin-polarised, light settings) to 3.3 min (36 atoms, 96 k-points, spin-polarised, light settings) on 16 vCPUs (Intel Xeon), summing to 5.8 min.", "r²SCAN relaxation, 2 runs (18 atoms): 8 s (75 k-points, 5 steps) and 13 s (196 k-points, 3 steps) on 16 vCPUs (Intel Xeon).", "r²SCAN single point with band energies, 3 runs (18 atoms, 256 k-points): from 14 s (bands at 51 k-points) to 22 s (bands at 441 k-points) on 16 vCPUs (Intel Xeon), summing to 52 s.", "r²SCAN single point with band energies (18 atoms, 256 k-points, bands at 12 k-points): 24 s on 4 vCPUs (Intel Xeon).", "r²SCAN single point with density of states (18 atoms, 75 k-points, 600-point k-mesh for the density of states): 11 s on 16 vCPUs (Intel Xeon).", "r²SCAN+SOC single point with density of states (18 atoms, 75 k-points, 600-point k-mesh for the density of states): 2.4 min on 16 vCPUs (Intel Xeon).", "r²SCAN+SOC single point with band energies (18 atoms, 75 k-points, bands at 10 k-points): 16 s on 16 vCPUs (Intel Xeon).", "Together these used 2.9 vCPU-hours."]}}